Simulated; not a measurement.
{"fragment": "AlBrCl3", "formula": "AlBrCl3", "face": "Al₃Sc(111)", "about": "Part of a network of reactions for the thermal atomic layer deposition of Al3Sc on itself. The slab was cut from the crystal at rev-vdW-DF2's lattice (a = 4.094 Å), and is 7.3 Å thick, with its lowest 50% of atoms held and Al and Sc outermost. In rev-vdW-DF2 it had the lowest surface energy of 9 endings of 5 low-index faces that aren't polar, each in its smallest cell, at chemical potentials midway between those of the film's equilibria with its two neighbouring solids. In rev-vdW-DF2's tests of this slab with Cl, CO and an adatom, a finer k-mesh than the energies' moved an energy of adsorption by up to 0.03 eV (2.3%), a wider cell (where the site was the same) by 0.04 eV (2.8%), and more held layers by 0.11 eV (7.6%), where the percentages are of those energies' mean size.", "method": "Plane-wave PAW DFT. rev-vdW-DF2 made the structures and vibrations, from starts that learned potentials proposed, and r²SCAN+rVV10, optB88-vdW and RPBE are single points on those structures. optB88-vdW is close kin to rev-vdW-DF2, so their agreement shows little, and RPBE has no dispersion, so it binds large fragments too weakly. A star marks what is adsorbed. Each fragment is alone in its cell on a clean face, where a film that grows is crowded and rough. Energies are electronic, with no zero-point energy unless they say so. The slab is Al48Sc16, with its lowest 32 atoms held, in a cell of 1.16 nm² by 25 Å, with a dipole correction. Its k-mesh is 2×2 shifted for structures and 3×3 shifted for energies, which are extrapolated from a Gaussian smearing of 0.2 eV. Each energy had a search for lower electronic states. rev-vdW-DF2's also tested for a magnet, and the other methods have spin only where it found one. Free molecules and solids were relaxed in rev-vdW-DF2 too, in cells and meshes of their own, and each method has one cutoff for them and the slab. Atoms count as bonded within 1.22 times the sum of their covalent radii plus 0.1 Å, and hollows of different stacking aren't told apart. Wavenumbers are with the slab held still, so by the reduced mass the stretch of a bond to one of its atoms is too low, by up to about half where that atom is much the lighter.", "search": "The learned potential PET-MAD relaxed 112 starts, which were made by docking it at random sites. It then tried 96 changes to the lowest. Another learned potential relaxed 144 more starts. DFT relaxed 5 of the proposed structures.", "known_errors": ["Against 9 binding energies of H, O and small molecules on Ru, Rh and Ir, derived from measurements, the mean absolute error was 0.33 eV (29% of the mean size) in rev-vdW-DF2, 0.49 (43%) in r²SCAN+rVV10, 0.33 (29%) in optB88-vdW and 0.29 (25%) in RPBE. In rev-vdW-DF2, all of them were too strong. RPBE's error is mostly that of NH₃ and two alkanes, which it binds too weakly or not at all. In rev-vdW-DF2, 7 differences between them of over 0.2 eV (0.61 on average) were 25% off, and 100% had the right sign. So rev-vdW-DF2 missed our pass mark (0.2 eV and 25%, with differences under 50% off and 85% right in sign). Trends between faces are barely tested. No measured case had a halogen, a precursor or a large ligand, or was on Mo or a compound.", "In all 26 whole reactions that were checked against tabulated enthalpies (of metal halides, carbonyls and RuO₄), all four methods put the way from the gaseous precursor to the film too far uphill, by a mean 1.6 to 1.9 eV a molecule (47% to 57% of the mean size). Their spread doesn't show this error, and how it's shared among the steps is unknown.", "A random 75 early fragments were searched again, about three times as hard and from another seed. In rev-vdW-DF2 that found a state over 0.1 eV lower (3% of a mean formation energy) in 6 of them, by at most 0.8 eV. The larger ones among them had had about 50 to 65 starts on PET-MAD, where later ones have 112."], "first_starts_that_became_something_else_on_PET-MAD": {"AlBrCl2* + Cl*": 52, "AlCl3* + Br*": 31, "AlCl2* + Br* + Cl*": 4, "AlBrCl* + 2 Cl*": 2}, "formation_energy_eV": {"reaction": "Al(solid) + HBr(g) + 3 HCl(g) → AlBrCl3* + 2 H2(g)", "rev-vdW-DF2": -5.98, "r²SCAN+rVV10": -6.2, "optB88-vdW": -6.44, "RPBE": -4.7, "range": "1.74 eV, 30% of their mean size (0.46 eV without RPBE)", "signs": "agree"}, "in_rev-vdW-DF2": {"bonded": "Br to 1 Sc; Cl to 1 Sc", "bonds_to_the_slab_Å": {"Br2–Sc(s)": [2.91], "Cl4–Sc(s)": [2.68]}, "own_bonds_Å": {"Al1–Br2": 2.44, "Al1–Cl3": 2.13, "Al1–Cl4": 2.23, "Al1–Cl5": 2.1}, "bader_charge_e": -0.83, "bader_charges_e": {"Al1": 2.35, "Br2": -0.76, "Cl3": -0.82, "Cl4": -0.82, "Cl5": -0.79}, "work_function_eV": {"clean": 4.43, "with_it": 5.26}, "d_band_centre_of_the_bonded_atoms_when_clean_eV": 1.95, "largest_move_of_a_slab_atom_Å": 0.29, "wavenumbers_cm-1": "19 25 31 48 55 75 94 105 136 146 177 255 345 451 557", "poses_and_their_eV_above_it_on_the_structures_mesh": [["Br to 1 Sc; Cl to 1 Sc", 0.0], ["Br to 1 Al; Cl to 1 Sc", 0.01], ["Br to 1 Sc; Cl to 1 Sc", 0.02], ["Br to 1 Sc; Cl to 1 Sc (×2)", 0.02], ["Cl to 1 Sc (×3)", 0.1]], "structure_Å": "Al1 0.00 0.00 3.54; Br2 -1.87 1.20 2.53; Cl3 1.78 1.12 3.24; Cl4 0.21 -1.99 2.55; Cl5 -0.61 -0.36 5.51; Sc(s) -2.00 2.52 -0.05; Sc(s) 0.85 -2.40 -0.02"}, "run_times": ["a search for a fragment's poses with the learned potential PET-MAD (69 atoms): 652 s on 16 vCPUs (AMD EPYC).", "relaxations with a learned potential, and not DFT (69 atoms): 23 s on one shared H100.", "rev-vdW-DF2 relaxation of a slab, 6 runs (64 to 69 atoms): 17 to 65 s each on 16 vCPUs (AMD EPYC).", "rev-vdW-DF2 single point on a slab, with a search for lower electronic states, 4 runs (64 to 69 atoms): 14 to 139 s each on 16 vCPUs (AMD EPYC).", "r²SCAN+rVV10 single point on a slab, with a search for lower electronic states, 2 runs (64 to 69 atoms): 59 to 74 s each on 16 vCPUs (AMD EPYC).", "optB88-vdW single point on a slab, with a search for lower electronic states, 2 runs (64 to 69 atoms): 20 to 23 s each on 16 vCPUs (AMD EPYC).", "RPBE single point on a slab, with a search for lower electronic states, 2 runs (64 to 69 atoms): 12 to 27 s each on 16 vCPUs (AMD EPYC).", "rev-vdW-DF2 force constants of an adsorbate by finite differences in the DFT code (69 atoms): 239 s on 16 vCPUs (AMD EPYC)."]}